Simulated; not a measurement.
{"fragment": "HCO", "formula": "CHO", "covered_by": "(Cp)*, 3 in the cell, or 1.9 a nm²", "abbreviations": {"Cp": "cyclopentadienyl, C5H5"}, "face": "Ru(0001)", "about": "Part of a network of reactions for the thermal atomic layer deposition of Ru on itself. The slab was cut from the crystal at rev-vdW-DF2's lattice (a = 2.711, c = 4.276 Å), and is 6.4 Å thick, with its lowest 50% of atoms held. In rev-vdW-DF2's tests of this slab with Cl, CO and an adatom, a finer k-mesh than the energies' moved an energy of adsorption by up to 0.01 eV (0.5%), a wider cell (where the site was the same) by 0.01 eV (0.6%), and more held layers by 0.07 eV (3.3%), where the percentages are of those energies' mean size.", "method": "Plane-wave PAW DFT in our DFT code. rev-vdW-DF2 made the structures and vibrations, from starts that learned potentials proposed, and r²SCAN+rVV10, optB88-vdW and RPBE are single points on those structures. optB88-vdW is close kin to rev-vdW-DF2, so their agreement shows little. RPBE has no dispersion, so it binds large fragments too weakly, to the slab and to each other. A star marks what is adsorbed. Energies are electronic, with no zero-point energy unless they say so. PET-MAD ran with D3 dispersion. The slab is Ru100, with its lowest 50 atoms held, in a cell of 1.59 nm² by 22.5 Å, with a dipole correction. Its k-mesh is 2×2 shifted for structures and 3×3 shifted for energies, which are extrapolated from a Gaussian smearing of 0.2 eV. Each energy had a search for lower electronic states. rev-vdW-DF2's also tested for a magnet, and the other methods have spin only where it found one. In a bond or a structure the slab's atoms are marked (s) and the layer's (l), and z is from the slab's highest atom under the layer alone. Atoms count as bonded within 1.22 times the sum of their covalent radii plus 0.1 Å, and hollows of different stacking aren't told apart. The layer's copies are spectators, and whatever the equation names is added to them. Every structure has that same count, which stay whole on the slab but are arranged anew, and its energy is taken against the layer alone, as its own search arranged it, which needn't be the lowest way. What is added can squeeze the spectators into the rest of a small cell, which can cost more than on a wide face at this coverage. Only a metal atom that is added, bare or in a complex, may bond to spectators, and not if one of its ligands is their like. Any other bond to one counts as another species, and so as another step. Whether such a layer would form, or last at a process's temperature, isn't tested here.", "the_layer_alone_in_rev-vdW-DF2": {"copies_by_their_bonds": {"C to 1 Ru (×5)": 3}}, "known_errors": ["Against 9 binding energies of H, O and small molecules on Ru, Rh and Ir, derived from measurements, the mean absolute error was 0.33 eV (29% of the mean size) in rev-vdW-DF2, 0.49 (43%) in r²SCAN+rVV10, 0.33 (29%) in optB88-vdW and 0.29 (25%) in RPBE. In rev-vdW-DF2, all of them were too strong. RPBE's error is mostly that of NH₃ and two alkanes, which it binds too weakly or not at all. In rev-vdW-DF2, 7 differences between them of over 0.2 eV (0.61 on average) were 25% off, and 100% had the right sign. So rev-vdW-DF2 missed our pass mark (0.2 eV and 25%, with differences under 50% off and 85% right in sign). Trends between faces are barely tested. No measured case had a halogen, a precursor or a large ligand, or was on Mo or a compound.", "That check is of clean faces. Among spectators only two values were checked, water's binding among O on Ru and CO's barrier to burning among O on Rh (with 0.44 of a layer, against the measured 0.5), and the mean absolute error was 0.18 eV (20% of the mean size) in rev-vdW-DF2, 0.33 (37%) in r²SCAN+rVV10, 0.18 (21%) in optB88-vdW and 0.27 (30%) in RPBE. These are too few for a pass.", "A lower arrangement may exist. A fragment that is no step's reactant has seldom had such a start.", "Of 161 random states and tops on covered faces, a search twice as long from another seed found one lower by over 0.1 eV for 29 (18%), by 1.12 eV at most, and only a higher one for 25. It found one for 1 of the 2 that had none.", "In 14 random cases with no spin in the narrower cells, VASP's r²SCAN+rVV10 gave the saddles' heights over their two ends within 0.008 eV of this program's on average (1.0% of their mean size), and 0.04 eV at worst."], "search": "The learned potential PET-MAD relaxed 56 starts, and then 32 changes to the lowest. Some were set aside, as it broke up (2 starts). Another learned potential relaxed the lowest again. DFT relaxed 4 of the proposed structures.", "outcome": "No minimum was found in which it and the layer both stay whole, with no bond between them that would count as another species. In rev-vdW-DF2 the lowest of the starts that broke gave CO* + H*.", "run_times": ["a search for a fragment's layers with the learned potential PET-MAD (180 atoms): 3,117 s on 16 vCPUs (AMD EPYC).", "anneals by molecular dynamics, and relaxations with a learned potential, and not DFT (130 atoms): 112 s on one shared H100.", "relaxations with a learned potential, and not DFT, 2 runs (130 to 133 atoms): 1 to 2 s each on one shared H100.", "rev-vdW-DF2 relaxation of a slab in our DFT code, 8 runs (130 to 133 atoms): 353 to 1,040 s each on 16 vCPUs (AMD EPYC).", "rev-vdW-DF2 single point on a slab in our DFT code, with a search for lower electronic states, 3 runs (130 atoms): 76 to 1,208 s each on 16 vCPUs (AMD EPYC).", "a search for a fragment's poses with the learned potential PET-MAD (103 atoms): 257 s on 16 vCPUs (AMD EPYC).", "a search for a fragment's poses among spectators with the learned potential PET-MAD (133 atoms): 407 s on 16 vCPUs (AMD EPYC).", "r²SCAN+rVV10 single point on a slab in our DFT code, with a search for lower electronic states (130 atoms): 433 s on 16 vCPUs (AMD EPYC).", "optB88-vdW single point on a slab in our DFT code, with a search for lower electronic states (130 atoms): 132 s on 16 vCPUs (AMD EPYC).", "RPBE single point on a slab in our DFT code, with a search for lower electronic states (130 atoms): 126 s on 16 vCPUs (AMD EPYC)."]}